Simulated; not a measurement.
{"property": "local vibrational modes of a defect", "host": "germanium", "formula": "Ge", "defect": "Bi on a site of Ge paired with Si on a site of Ge", "symbol": "Bi_Ge–Si_Ge", "charge": "+1", "space_group_of_the_host": "Fd-3m", "series": ["Local modes of Si on a site of Ge paired with another defect, in germanium", "Local modes of Bi_Ge–Si_Ge in germanium, by charge", "Local modes of Bi_Ge–Si_Ge(+1) across hosts"], "method": "Every value is calculated by DFT, and not measured, in the plane-wave PAW program VASP 6.6.1, and is in the meta-GGA r²SCAN unless it's under another method's name. The cell has 64 sites, on the measured lattice (at 298 K, doi:10.1107/S0021889875010965), with a shifted 2×2×2 k-mesh, a cutoff of 500 eV and the PAW files Bi_d_GW, Ge_d and Si. Its charge has a uniform background, and its forces no correction for that. Each run began with a rough one in PBEsol, from neutral atoms, whose mismatch in charge can set off a BRMIX warning there. The form and spin that it starts from were the lowest at this charge in HSE06, in a search of many sites, shapes and spins in our DFT code, on an earlier build, in which this charge is stable for some Fermi levels. That leaves out states whose carrier spreads into the host's bands. Such a search misses a lower form in about 4% of cases. r²SCAN relaxed that start, and moved the light atom (Si#1) by ±0.02 Å along three axes. The other force constants began as the perfect supercell's in r²SCAN, with guessed springs for new bonds. Those that a local mode needs were then calculated, by further moves along it, until at least 95% of it lay along calculated moves. That analysis is by our own code. To compare methods, r²SCAN, the screened hybrid HSE06 and the GGAs PBEsol and RPBE were each set to relax the defect in a cell of 64 sites with one k-point, and to move it there along the highest of those modes, up to three (only the highest of a degenerate set), allowing for a small change in their shape. All keep that one lattice. Each method's own would change its values. There is no dispersion term, spin–orbit coupling, temperature or zero-point expansion of the lattice.", "lab_check": "For modes of heavier atoms, r²SCAN passed a check against 45 measured lines in semiconductors, with none in an oxide. It found no mode for one. Its harmonic values of the rest were 2.0% off on average and 9% at worst, and its changes between defects in one host were 8% off, with the right sign in 269 of the 270 that were over 3%. HSE06 was about 2% off, and PBEsol and RPBE 3 to 4% too low. Over both H and heavier atoms, 45 isotope shifts were 4.6% off. Most of the measured lines were read in abstracts, reviews and tables, and no mode in a gap of the host's bands was among them.", "known_error": "No larger cell was tried in this host. In silicon, a cell of this size with this k-mesh mostly gave wavenumbers up to 3% lower than one of 216 sites, and another structure for H beside Pt or Ag. Harder PAW files at 950 eV changed 115 defects' modes by 0.5% on average and 7% at most. Moving every atom changed three defects' by at most 0.2%. A mode near a band's edge can count as local in one cell and not in another, and one can be missed if it's weakly localised, above all in a gap, or if it lies mostly on a displaced neighbour. Under 1,000 cm⁻¹ HSE06's values, which come from its forces, are now and then rough. ", "definitions": "A local mode here lies outside the perfect crystal's phonon bands (over 1% above their top, or in a gap and 2.5% clear of them), and has at least 30% of its kinetic energy on the light atoms and their neighbours. The defect's other atoms may have modes of their own, which are given apart, and only where they were calculated and lie over 2% above the bands. The point group is that of the atoms within about 3 Å of the defect, to 0.05 Å. Modes that it makes degenerate are given as one, at their mean, since the cell's shape and its k-points can split them, and can lower the point group too. Wavenumbers are harmonic unless they're called anharmonic, and are for each element's commonest isotope. Whether a mode shows in infrared absorption or Raman scattering isn't calculated. A light atom's force constants and own wavenumbers are with every other atom held, along its three principal axes, and aren't lines of a spectrum. Its quartiles are those of the wavenumbers among which its kinetic energy along that axis is shared once all atoms move. Inside the host's bands these are rough, since they rest mostly on the perfect crystal's force constants, and are no sharp lines. A small v is a vacancy.", "structure_in_r²SCAN": {"shape": "One Bi lies on a 4-fold site of Ge, with 1 Si at 2.64 Å and 3 Ge at 2.68 Å. One Si lies on a 4-fold site of Ge, with 3 Ge at 2.39 Å and 1 Bi at 2.64 Å. Those two atoms are 2.64 Å apart.", "point_group": "C3v", "atoms_Å": {"Si#1": "0.000 0.000 0.000", "Ge#2": "1.519 -1.307 1.307", "Ge#3": "-1.307 -1.307 -1.519", "Ge#4": "-1.307 1.519 1.307", "Bi#5": "1.524 1.524 -1.524"}, "largest_force_left_eV/Å": 0.009}, "electrons_in_r²SCAN": {"net_spin_μB": 0, "least_gap_within_one_spin_at_the_k_point_eV": 0.89, "energies_of_other_net_spins_above_it_unrelaxed_with_64_sites_and_one_k_point_eV": {"2 μB": 0.8}}, "top_of_the_host's_phonon_bands_in_r²SCAN": "297 cm⁻¹, from the force constants of a perfect cell of 216 sites.", "local_modes": [{"r²SCAN_wavenumber_cm⁻¹": 393, "degeneracy": 2, "split_in_this_cell_into_cm⁻¹": [393, 393], "lies": "32% above the host's phonon bands", "shares_of_its_kinetic_energy": {"Si#1": 0.8, "Ge#4": 0.07, "Ge#2": 0.07, "Ge#3": 0.07}, "isotopes_in_r²SCAN": [{"change": "³⁰Si in place of ²⁸Si at Si#1", "wavenumber_cm⁻¹": 382, "shift_cm⁻¹": -10.5}], "by_method_with_64_sites_and_one_k_point_cm⁻¹": {"r²SCAN": 400, "HSE06": 407, "PBEsol": 390, "RPBE": 401}, "methods'_range_as_%_of_their_mean": 4.1}, {"r²SCAN_wavenumber_cm⁻¹": 344, "degeneracy": 1, "lies": "16% above the host's phonon bands", "motion": "It mainly stretches Bi#5–Si#1.", "shares_of_its_kinetic_energy": {"Si#1": 0.85, "Bi#5": 0.04, "Ge#2": 0.03, "Ge#4": 0.03, "Ge#3": 0.03}, "moves_for_a_longest_of_1": {"Si#1": "-0.58 -0.58 0.58", "Ge#2": "-0.03 0.08 -0.08", "Ge#3": "0.08 0.07 0.03", "Ge#4": "0.08 -0.03 -0.07", "Bi#5": "0.05 0.05 -0.05"}, "changes_of_bonds_with_those_moves": {"Si#1–Ge#3": -0.36, "Si#1–Ge#2": -0.37, "Si#1–Ge#4": -0.37, "Si#1–Bi#5": 1.08}, "direction_of_Si#1's_move": "0° from a ⟨111⟩ direction", "isotopes_in_r²SCAN": [{"change": "³⁰Si in place of ²⁸Si at Si#1", "wavenumber_cm⁻¹": 334, "shift_cm⁻¹": -9.8}], "by_method_with_64_sites_and_one_k_point_cm⁻¹": {"r²SCAN": 335, "HSE06": 338, "PBEsol": 320, "RPBE": 329}, "methods'_range_as_%_of_their_mean": 5.5}], "light_atoms_in_r²SCAN": [{"atom": "Si#1", "neighbours_Å": {"Ge#3": 2.392, "Ge#2": 2.392, "Ge#4": 2.392, "Bi#5": 2.639}, "principal_axes": [{"axis": "0.09 0.66 0.75", "force_constant_eV/Å²": 13.1, "own_wavenumber_cm⁻¹": 357, "quartiles_cm⁻¹": [390, 390, 390]}, {"axis": "0.81 -0.48 0.33", "force_constant_eV/Å²": 13.1, "own_wavenumber_cm⁻¹": 357, "quartiles_cm⁻¹": [390, 390, 390]}, {"axis": "0.58 0.57 -0.58", "force_constant_eV/Å²": 10.8, "own_wavenumber_cm⁻¹": 324, "quartiles_cm⁻¹": [340, 340, 340]}]}], "bonds_by_method_with_64_sites_and_one_k_point_Å": {"mean from Si#1 to Ge#3, Ge#2 and Ge#4": {"r²SCAN": 2.389, "HSE06": 2.389, "PBEsol": 2.389, "RPBE": 2.383}}, "host_crystal": {"primitive_cell_Å": ["0.0000 2.8289 -2.8289", "-2.8285 -2.8288 0.0000", "0.0000 2.8289 2.8289"], "supercell_matrices": {"64 sites": [[2, 4, 2], [2, 0, 2], [2, 0, -2]]}}, "run_times": ["r²SCAN relaxation, force constants and local modes, in VASP, in the small cell, on a 2×2×2 k-mesh (64 atoms): 3,525 s on 32 vCPUs (AMD EPYC).", "r²SCAN relaxation and displacements, in VASP, in the small cell (64 atoms): 1,170 s on 16 vCPUs (AMD EPYC).", "HSE06 relaxation and displacements, in VASP, in the small cell (64 atoms): 3,316 s on 32 vCPUs (Intel Xeon).", "PBEsol relaxation and displacements, in VASP, in the small cell (64 atoms): 637 s on 16 vCPUs (AMD EPYC).", "RPBE relaxation and displacements, in VASP, in the small cell (64 atoms): 652 s on 16 vCPUs (AMD EPYC).", "r²SCAN single point at another spin, in VASP, in the small cell (64 atoms): 169 s on 32 vCPUs (AMD EPYC)."]}